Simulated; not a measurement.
{"formula": "Rb2PbI2Br2", "space_group": "I4/mmm", "property": "effective masses", "method": {"name": "r²SCAN+rVV10 without spin–orbit coupling or phonons, as the bare bands' conductivity masses, averaged over each edge's carriers at 300 K", "program": "The DFT code and BoltzTraP2 26.3.1", "known_error": "Without spin–orbit coupling, masses in compounds of Tl, Pb, Bi, Po or At can be far off, and in our tests on two lead chalcogenides were about four times the measured ones or more."}, "notes": ["A carrier's mass is the harmonic mean over directions.", "The distance to the next band is the least at one k-point, among the states within 0.1 eV of the edge.", "Spin–orbit coupling on its heavy atoms can change the masses markedly.", "Values are capped at 50 mₑ. A heavier mass is only rough, and the interpolation's noise can make it far too light.", "Coordinates of k are in the reciprocal axes of the conventional cell.", "The remaining notes are on the crystal's structure and ground state.", "Without spin–orbit coupling, the gap in r²SCAN+rVV10 of a halide of Tl or Pb is typically about 10% too narrow.", "With spin–orbit coupling a gap in r²SCAN+rVV10 is usually too narrow, so it needn't be nearer the real one than the gap without."], "structure": {"cell": {"a": 5.818, "c": 18.37}, "sites": [["Rb", "4e", 0, 0, 0.3687], ["Pb", "2a", 0, 0, 0], ["I", "4e", 0, 0, 0.1731], ["Br", "4c", 0, 0.5, 0]], "relaxed_in": "r²SCAN+rVV10", "starting_structure": "a calculated one from the Alexandria database"}, "values": {"electron_mass_mₑ": 0.32, "electron_masses_by_direction_mₑ": {"in the ab plane": 0.22, "along c": 3.6}, "electron_density_of_states_mass_mₑ": 0.75, "effective_density_of_conduction_states_at_300_K_per_cm3": 1.6e+19, "conduction_bottom_at": "zone-boundary point k = (0.5, 0.5, 0)", "distance_to_the_next_conduction_band_eV": 0.0, "hole_mass_mₑ": 0.35, "hole_masses_by_direction_mₑ": {"in the ab plane": 0.23, "along c": "over 50"}, "hole_density_of_states_mass_mₑ": 1.0, "effective_density_of_valence_states_at_300_K_per_cm3": 2.5e+19, "valence_top_at": "zone-boundary point k = (0.5, 0.5, 0)", "distance_to_the_next_valence_band_eV": 0.73}, "ground_state": {"method": "r²SCAN+rVV10", "program": "dft", "energy_above_hull_meV_per_atom": 49, "magnetic_order": "none"}, "notes_on_the_results": {"notes": ["Holes, whose edge lies at the zone-boundary point k = (0.5, 0.5, 0): 0.23 mₑ in the ab plane and 1200 along c, with a harmonic mean of 0.35. Their density-of-states mass, with all bands and valleys, is 1.00 mₑ. At the edge's own wavevector, the next band lies 0.82 eV lower. Among the states within 0.1 eV of the edge, that vertical distance falls to about 0.73 eV."]}, "run_times": {"this_property": ["r²SCAN+rVV10 single point with band energies, 2 runs (7 atoms, 32 k-points): 12 s (bands at 27 k-points) and 15 s (bands at 64 k-points) on 4 vCPUs (Intel Xeon).", "r²SCAN+rVV10 single point with band energies, 4 runs (7 atoms, 32 k-points): from 5 s (bands at 251 k-points) to 12 s (bands at 320 k-points) on 16 vCPUs, summing to 31 s.", "BoltzTraP2, band interpolation and Boltzmann transport (7 atoms, 3 bands, 468 irreducible k-points): 8 s on 4 vCPUs (Intel Xeon).", "Together these used 11 vCPU-minutes."]}}